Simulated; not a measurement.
{"subject": "γ-InSe with As on 6.25% of the Se sites (1.1×10²¹ cm⁻³)", "series": ["Dopants on 6.25% of the Se sites of γ-InSe (1.1×10²¹ cm⁻³)", "As on Se in γ-InSe"], "host": {"name": "γ-InSe", "space_group": "R3m", "conventional_vectors_ang": {"a": [4.019, 0.0, 0.0], "b": [-2.01, 3.481, 0.0], "c": [0.0, 0.0, 25.252]}, "about": "Its lattice was relaxed beforehand in our DFT code, with r²SCAN+rVV10. It's the bulk layered crystal, and not a monolayer. Where the cell has several layers, only one holds a dopant.", "conduction_edge_at": "Z", "valence_edge_at": "Z"}, "cell": {"about": "One neutral dopant in a periodic cell with the undoped lattice, so the dopants form an ordered array, all of them substitutional, with no pairs, clusters or compensating defects. It doesn't show whether so much can be dissolved, or how much of it would be active in a real sample. In particular, one neutral dopant can't form a negative DX centre by taking another's electron.", "formula": "In16Se15As", "nearest_dopants_apart_ang": 8.0, "vectors_ang": [[-8.038, 0.0, 0.0], [-4.019, -6.961, 0.0], [0.0, -4.641, 16.835]]}, "structure": {"method": "r²SCAN+rVV10 in VASP 6.6.1 (our patched build), on a k-mesh of 4×4×4, shifted off Γ, with our own optimiser. PBEsol first relaxed 12 starts with no symmetry in a cell of 64 atoms: the dopant on each of the 2 distinct sites, and on the best one or two, with its neighbours moved out or in, with a bond broken in either of two ways, and shaken. r²SCAN+rVV10 then relaxed the lowest few there, each with the symmetry that it nearly had, and the best once more with no symmetry and a bond stretched. The lowest, and up to three others that might be lower at this concentration, were then relaxed in this cell. A form with less symmetry is taken only if it's lower by about 0.03 eV. In r²SCAN+rVV10, a dopant whose valence differs from the replaced atom's began with a moment, and unless one is given lost it, or was lower without it. A hybrid's own relaxation, which wasn't run, might trap a carrier that this leaves free.", "site": "Se 3a, beside 3 In (in its layer's lower half, along z)", "point_group": "3m", "keeps_the_site's_symmetry": true, "dopant's_move_ang": 0.09, "bonds_ang": ["In 2.581", "In 2.581", "In 2.581"], "the_replaced_atom's_bonds_ang": ["In 2.645", "In 2.645", "In 2.645"], "atoms_near_the_dopant_ang": ["As 0.000 0.000 0.000", "In -1.936 1.118 1.290", "In 0.000 -2.236 1.290", "In 1.936 1.118 1.290", "Se -2.002 -1.156 -2.985", "Se 0.000 2.311 -2.985", "Se 2.002 -1.156 -2.985"], "other_forms": [{"energy_over_it_eV": 0.0, "site": "Se 3a, beside 3 In (in its layer's upper half, along z)", "point_group": "3m", "keeps_the_site's_symmetry": true, "dopant's_move_ang": 0.09, "bonds_ang": ["In 2.583", "In 2.583", "In 2.583"]}], "notes": ["Another site or form lies close, and the other methods might prefer it."]}, "lattice_strain": {"method": "r²SCAN+rVV10 in VASP 6.6.1 (our patched build): the doped cell's stress, less the undoped cell's and corrected for the plane waves' cutoff and the forces left on its atoms, over the host's stiffness. This is the strain that would free the cell, to first order, averaged over the dopant's orientations. It includes the free carriers' own effect. The bands below are at the undoped lattice, and the gap's further change is the undoped host's under this strain, in r²SCAN+rVV10.", "known_error": "Against measured lattices, for 17 dopants in Si, Ge, diamond, GaAs, GaSb and two oxides, the median error in the strain over the dopants' density was 0.25 Å³, or 9%, with every sign right, which passed our check. In those oxides, Nb's in SrTiO₃ was 1% too large, and Sn's in In₂O₃ 37% too small. It has no layered host.", "mean_linear_strain_percent": -0.231, "by_axis_percent": {"across c": 0.761, "along c": -2.216}, "linear_strain_over_the_dopants'_density_ang3": -2.18, "gap's_further_change_eV": -0.237}, "bands": {"method": "Each method is a self-consistent run in VASP 6.6.1 (our patched build) on the structure above, with a Gaussian smearing of 0.08 eV and no spin–orbit coupling. Our own script unfolds its orbitals by projecting them on the host's Bloch states. A doped cell's band edge is where most of the weight of the host's edge state has gone, so the dopant's own states may lie in the gap beyond it. Where the dopant splits degenerate states, an edge or valley is the mean of those that fold onto one k-point of the cell. Changes are from the same cell with no dopant, and an edge's own shift is against the mean potential at the cores of the host's atoms beyond the dopant's neighbours. A share on an atom is that of the weight within all the atoms' spheres. Carriers count as free where over half of their orbital (or 35%, if that gives a whole number of them) lies on the host's few states nearest the edge, or nearly all on its nearest dozen, and the edge itself holds some. Two filled orbitals that share one such state evenly count as one. The plane waves reach 330 eV, with the PAW files As_GW, In_d_GW and Se_GW. The undoped host's Fermi surface for that many carriers comes from fine k-meshes of its primitive cell, in the same method, at 0 K, and gives the rigid bands' values. The unfolded band's shift and slope at 4 pairs of k-points then give the values with the dopant, and those with the same carriers in a uniform background in its place. Those points lie away from the array's Bragg planes, on HSE06's surface for the nearest of 0.5, 1, 2 or 3 carriers in the cell. An ordered array also slows an orbital just by mixing in the host's states that it folds nearby, as a random alloy wouldn't. So the slope is divided by that which the same mixture of up to 14 of the nearest would have in the rigid bands. The Fermi level and the edges keep the array's repulsion between those states, except among nearly level ones, whose mean is taken. The optical mass is ne²/ε₀ωp², with ωp unscreened, so a measured plasma edge lies lower by about √ε∞. It has no enhancement by phonons. None of these functionals has the carriers' dynamical screening, which narrows a real doped crystal's gap, and only the hybrid has part of their exchange. The absorption edge is the lowest vertical transition that the carriers don't block, whether or not it's allowed, with no excitons or band tails. The band that holds no carriers is taken to shift as its edge does. The array folds host states near the valence edge onto each other, and the dopant's self-consistent potential mixes them. The scattering potential is the root-mean-square matrix element between those that first become nearly level, about 0.61 eV from the edge and 0.37 Å⁻¹ apart, times the cell's volume. Where a second band is nearly level at the same wavevector, the mean includes the element with it too, which may be zero by symmetry. In the Born approximation the rate of scattering between them goes as its square. It isn't a mobility, and says nothing of scattering between other states. It's left out where the dopant mixes them strongly with further levels.", "known_error": "The masses missed our check against measured plasma energies: for 10 pairs of host and dopant, HSE06's median error was 32%, and the meta-GGAs' 19 to 34%. In HSE06, Mo in In₂O₃ got no mass, and counts as a miss. P in Ge was within 1%, Sn in In₂O₃ about 10% too light, C in GaAs 45% too heavy, and Nb in SrTiO₃ 65% too light. Two labs' masses for Al in ZnO themselves differ by a factor of 1.8. The rise of the absorption edge, or of the Fermi level over the valence edge, missed our check: for 10 donors in oxides and GaN, HSE06's was always above the measured one, by a median of 0.24 eV, or 82%, and the meta-GGAs' by 0.23 to 0.29 eV. It had the right order in 39 of the 41 pairs of one lab's samples that differ by over 0.05 eV. The gap's narrowing by carriers missed our check: for Si in β-Ga₂O₃ and Zn in GaAs, HSE06 gave only about 12% of that inferred from measurements, and the meta-GGAs about 5%. In our tests on F in ZnO and Al in Si, a cutoff of 620 eV with finer grids moved the meta-GGAs' change of gap, Fermi level and mass by at most 1%. For Al in 54 atoms of Si, a finer k-mesh moved HSE06's by 3%, 1% and under 1%. The array's shape matters. For 147 dopants in two shapes of cell, scaled to one concentration, r²SCAN's change of gap differed by a median of 0.012 eV (28% of it), and for one in ten by over 0.04 eV, or more than its own size. Between two shapes of cell, for 120 donors and acceptors in r²SCAN, the dopant's effect on the Fermi level differed by a median of 0.006 eV (2% of its depth), and for one in ten by over 0.04 eV (9%). Its effect on the mass differed by under 4% of the mass for nine in ten. ", "HSE06, a screened hybrid": {"k_mesh": "3×3×3, through Γ", "spin": "It was run without spin.", "outcome": "Each dopant gives 1 free hole to the host's valence band, or 1.1×10²¹ cm⁻³.", "undoped_gap_eV": 1.119, "gap_change_eV": -0.233, "conduction_edge": {"shift_eV": 0.094, "weight_kept_percent": 96, "on_the_dopant_percent": 1.7}, "valence_edge": {"shift_eV": 0.327, "weight_kept_percent": 91, "on_the_dopant_percent": 9.1}, "free_holes": {"with_the_dopant": {"fermi_level_below_the_valence_edge_eV": 0.341, "fermi_level_below_the_conduction_edge_eV": 1.228, "optical_mass_in_electron_masses": 0.645, "unscreened_plasma_energy_eV": 1.51}, "undoped_in_a_uniform_background": {"gap_change_eV": -0.054, "fermi_level_below_the_valence_edge_eV": 0.509, "absorption_edge's_rise_eV": 0.877, "optical_mass_in_electron_masses": 0.615, "unscreened_plasma_energy_eV": 1.54}, "undoped_with_rigid_bands": {"fermi_level_below_the_valence_edge_eV": 0.481, "absorption_edge's_rise_eV": 0.902, "optical_mass_in_electron_masses": 0.639, "optical_mass_by_axis": {"across c": 1.3, "along c": 0.316}, "unscreened_plasma_energy_eV": 1.51, "states_at_the_fermi_level_per_eV_cm3": 3.9e+21}}, "band_at_the_fermi_surface": {"slope_over_the_undoped_band's": 0.99, "at_each_pair_of_k_points": [0.94, 0.94, 0.98, 1.06], "with_only_the_seven_nearest_put_down_to_the_array": 0.97, "with_the_array's_own_slowing": 0.54, "weight_kept_percent": 58, "on_the_dopant_percent": 21.0, "mostly_in_its_shell": "p", "on_the_replaced_atom_when_undoped_percent": 4.4}, "scattering_potential_for_holes_eV_ang3": 240.0, "notes": ["The mass with the dopant is rough, and may change much with the cell, since the band keeps only 58% of its weight at the sampled k-points."]}, "r²SCAN, a meta-GGA": {"k_mesh": "6×6×6, shifted off Γ", "spin": "It was run without spin.", "outcome": "Each dopant gives 1 free hole to the host's valence band, or 1.1×10²¹ cm⁻³.", "undoped_gap_eV": 0.81, "gap_change_eV": -0.132, "conduction_edge": {"shift_eV": 0.091, "weight_kept_percent": 95, "on_the_dopant_percent": 1.5}, "valence_edge": {"shift_eV": 0.223, "weight_kept_percent": 93, "on_the_dopant_percent": 8.3}, "free_holes": {"with_the_dopant": {"fermi_level_below_the_valence_edge_eV": 0.334, "fermi_level_below_the_conduction_edge_eV": 1.012, "optical_mass_in_electron_masses": 0.703, "unscreened_plasma_energy_eV": 1.44}, "undoped_in_a_uniform_background": {"gap_change_eV": 0.034, "fermi_level_below_the_valence_edge_eV": 0.462, "absorption_edge's_rise_eV": 0.908, "optical_mass_in_electron_masses": 0.674, "unscreened_plasma_energy_eV": 1.47}, "undoped_with_rigid_bands": {"fermi_level_below_the_valence_edge_eV": 0.465, "absorption_edge's_rise_eV": 0.878, "optical_mass_in_electron_masses": 0.667, "optical_mass_by_axis": {"across c": 1.35, "along c": 0.332}, "unscreened_plasma_energy_eV": 1.48, "states_at_the_fermi_level_per_eV_cm3": 4.1e+21}, "rigid_bands'_change_with_spin_orbit_coupling": {"fermi_level's_depth_eV": 0.014, "optical_mass_percent": 1}}, "band_at_the_fermi_surface": {"slope_over_the_undoped_band's": 0.95, "at_each_pair_of_k_points": [0.9, 0.9, 0.94, 1.01], "with_only_the_seven_nearest_put_down_to_the_array": 0.92, "with_the_array's_own_slowing": 0.57, "weight_kept_percent": 61, "on_the_dopant_percent": 19.0, "mostly_in_its_shell": "p", "on_the_replaced_atom_when_undoped_percent": 4.4}, "scattering_potential_for_holes_eV_ang3": 190.0, "notes": ["The mass with the dopant is rough, and may change much with the cell, since the band keeps only 61% of its weight at the sampled k-points."]}, "TASK, a meta-GGA made for band gaps": {"k_mesh": "6×6×6, shifted off Γ", "spin": "It was run without spin.", "outcome": "Each dopant gives 1 free hole to the host's valence band, or 1.1×10²¹ cm⁻³.", "undoped_gap_eV": 1.485, "gap_change_eV": -0.184, "conduction_edge": {"shift_eV": 0.078, "weight_kept_percent": 93, "on_the_dopant_percent": 1.4}, "valence_edge": {"shift_eV": 0.262, "weight_kept_percent": 91, "on_the_dopant_percent": 9.7, "split_between": [{"shift_eV": -1.085, "weight_percent": 7}, {"shift_eV": 0.262, "weight_percent": 91}]}, "free_holes": {"with_the_dopant": {"fermi_level_below_the_valence_edge_eV": 0.335, "fermi_level_below_the_conduction_edge_eV": 1.635, "optical_mass_in_electron_masses": 0.695, "unscreened_plasma_energy_eV": 1.45}, "undoped_in_a_uniform_background": {"gap_change_eV": 0.036, "fermi_level_below_the_valence_edge_eV": 0.481, "absorption_edge's_rise_eV": 0.912, "optical_mass_in_electron_masses": 0.698, "unscreened_plasma_energy_eV": 1.45}, "undoped_with_rigid_bands": {"fermi_level_below_the_valence_edge_eV": 0.483, "absorption_edge's_rise_eV": 0.879, "optical_mass_in_electron_masses": 0.693, "optical_mass_by_axis": {"across c": 1.32, "along c": 0.355}, "unscreened_plasma_energy_eV": 1.45, "states_at_the_fermi_level_per_eV_cm3": 3.9e+21}}, "band_at_the_fermi_surface": {"slope_over_the_undoped_band's": 1.0, "at_each_pair_of_k_points": [0.97, 0.96, 1.01, 1.02], "with_only_the_seven_nearest_put_down_to_the_array": 0.97, "with_the_array's_own_slowing": 0.52, "weight_kept_percent": 58, "on_the_dopant_percent": 22.0, "mostly_in_its_shell": "p", "on_the_replaced_atom_when_undoped_percent": 4.5}, "scattering_potential_for_holes_eV_ang3": 230.0, "notes": ["The mass with the dopant is rough, and may change much with the cell, since the band keeps only 58% of its weight at the sampled k-points."]}, "LAK, a meta-GGA made for gaps and bonding": {"k_mesh": "6×6×6, shifted off Γ", "spin": "It was run without spin.", "outcome": "Each dopant gives 1 free hole to the host's valence band, or 1.1×10²¹ cm⁻³.", "undoped_gap_eV": 1.149, "gap_change_eV": -0.155, "conduction_edge": {"shift_eV": 0.09, "weight_kept_percent": 95, "on_the_dopant_percent": 1.5}, "valence_edge": {"shift_eV": 0.245, "weight_kept_percent": 92, "on_the_dopant_percent": 9.2}, "free_holes": {"with_the_dopant": {"fermi_level_below_the_valence_edge_eV": 0.32, "fermi_level_below_the_conduction_edge_eV": 1.314, "optical_mass_in_electron_masses": 0.712, "unscreened_plasma_energy_eV": 1.43}, "undoped_in_a_uniform_background": {"gap_change_eV": 0.022, "fermi_level_below_the_valence_edge_eV": 0.461, "absorption_edge's_rise_eV": 0.883, "optical_mass_in_electron_masses": 0.679, "unscreened_plasma_energy_eV": 1.47}, "undoped_with_rigid_bands": {"fermi_level_below_the_valence_edge_eV": 0.462, "absorption_edge's_rise_eV": 0.862, "optical_mass_in_electron_masses": 0.676, "optical_mass_by_axis": {"across c": 1.38, "along c": 0.334}, "unscreened_plasma_energy_eV": 1.47, "states_at_the_fermi_level_per_eV_cm3": 4.1e+21}}, "band_at_the_fermi_surface": {"slope_over_the_undoped_band's": 0.95, "at_each_pair_of_k_points": [0.9, 0.9, 0.94, 1.02], "with_only_the_seven_nearest_put_down_to_the_array": 0.92, "weight_kept_percent": 58, "on_the_dopant_percent": 21.0, "mostly_in_its_shell": "p", "on_the_replaced_atom_when_undoped_percent": 4.4}, "notes": ["The mass with the dopant is rough, and may change much with the cell, since the band keeps only 58% of its weight at the sampled k-points."]}}, "run_times": ["PBEsol relaxation of a doped cell in VASP, 12 runs (64 atoms): 311 to 613 s each on 8 vCPUs (AMD EPYC, Intel Xeon).", "r²SCAN+rVV10 relaxation of a doped cell in VASP, 3 runs (64 atoms): 1,610 to 6,642 s each on 32 vCPUs (AMD EPYC, Intel Xeon).", "r²SCAN+rVV10 relaxation of a doped cell in VASP, 2 runs (32 atoms): 679 to 881 s each on 16 vCPUs (AMD EPYC, Intel Xeon).", "r²SCAN bands of the doped cell in VASP (32 atoms): 571 s on 32 vCPUs (Intel Xeon).", "r²SCAN+rVV10 stress of the doped cell in VASP (32 atoms): 1,865 s on 16 vCPUs (Intel Xeon).", "r²SCAN+rVV10 stress of the undoped cell in VASP (32 atoms): 882 s on 32 vCPUs (AMD EPYC).", "r²SCAN bands of the undoped cell in VASP (32 atoms): 695 s on 32 vCPUs (Intel Xeon).", "r²SCAN bands of the undoped cell with carriers in a uniform background in VASP (32 atoms): 945 s on 32 vCPUs (AMD EPYC).", "TASK bands of the doped cell in VASP (32 atoms): 687 s on 32 vCPUs (AMD EPYC).", "TASK bands of the undoped cell in VASP (32 atoms): 623 s on 32 vCPUs (AMD EPYC).", "TASK bands of the undoped cell with carriers in a uniform background in VASP (32 atoms): 657 s on 32 vCPUs (AMD EPYC).", "LAK bands of the doped cell in VASP (32 atoms): 496 s on 32 vCPUs (Intel Xeon).", "LAK bands of the undoped cell in VASP (32 atoms): 558 s on 32 vCPUs (AMD EPYC).", "LAK bands of the undoped cell with carriers in a uniform background in VASP (32 atoms): 474 s on 32 vCPUs (AMD EPYC).", "HSE06 bands of the doped cell in VASP (32 atoms): 6,518 s on 32 vCPUs (AMD EPYC).", "HSE06 bands of the undoped cell in VASP (32 atoms): 9,069 s on 32 vCPUs (AMD EPYC).", "HSE06 bands of the undoped cell with carriers in a uniform background in VASP (32 atoms): 6,902 s on 32 vCPUs (AMD EPYC)."]}